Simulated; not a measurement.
{"formula": "Ba2Sr(AsO4)2", "space_group": "R-3m", "property": "Seebeck coefficient against doping and temperature", "of": {"carriers": "electrons"}, "method": {"name": "Boltzmann equation at a constant relaxation time, on HSE06's bands with spin–orbit coupling, as our own script fitted them to its levels and r²SCAN's", "program": "The DFT code and BoltzTraP2 26.3.1", "known_error": "In our only tests with gaps over 1 eV in r²SCAN, on three oxides and TiCoSb, whose gaps reach 2.2 eV, it fell short of all 14 measured coefficients, typically by a third."}, "notes": ["BoltzTraP2 interpolated the bands from 74 k-points that symmetry leaves distinct, and misses further points near the edges by about 2 meV.", "Each mass is that of one parabolic band with as many electrons and the same conductivity or Seebeck coefficient.", "The values without an axis are for grains of all orientations side by side.", "While one sign of carrier conducts, the coefficient depends on how the relaxation time changes with energy, and not on its length. The second set of values has scattering in proportion to the density of states, which in doped crystals missed measurements by more, nearly always falling short, and sometimes had the wrong sign.", "The highest power factor is sought among the dopings of 10¹⁷ to 10²¹ per cm³ that give the coefficient the carriers' own sign, and leave the Fermi level within 0.5 eV of the gap.", "Doping only moves the Fermi level in the static crystal's bands, which is crude at 10²¹ per cm³. Phonon drag and polarons are left out, and whether the crystal can be so doped or so heated isn't calculated.", "The remaining notes are on the crystal's structure and ground state.", "The gap in r²SCAN is typically 20 to 30% too narrow, by our tests."], "caution": "Some of these results are doubtful; see the notes after them.", "structure": {"cell": {"a": 5.726, "c": 21.01}, "sites": [["Ba", "6c", 0, 0, 0.2045], ["Sr", "3a", 0, 0, 0], ["As", "6c", 0, 0, 0.4037], ["O", "6c", 0, 0, 0.324], ["O", "18h", 0.1615, 0.8385, 0.5695]], "relaxed_in": "r²SCAN", "starting_structure": "a calculated one, made by putting other elements into a structure from the Materials Project or the Crystallography Open Database and relaxing it with the learned potential PET-OMat"}, "values": {"net_doping_per_cm3": [1e+18, 1e+19, 1e+20, 1e+21], "seebeck_coefficient_microvolt_per_K": {"300 K": [-379, -191, -57, null], "600 K": [-469, -274, -107, null], "900 K": [-522, -326, -146, null]}, "seebeck_coefficient_with_scattering_by_density_of_states_microvolt_per_K": {"300 K": [-328, -149, -35, null], "600 K": [-419, -227, -71, null], "900 K": [-471, -275, -102, null]}, "seebeck_coefficient_by_axis_microvolt_per_K": {"a": {"300 K": [-379, -191, -57, null], "600 K": [-469, -274, -107, null], "900 K": [-522, -326, -146, null]}, "c": {"300 K": [-379, -191, -57, null], "600 K": [-469, -274, -107, null], "900 K": [-522, -325, -145, null]}}, "conductivity_over_relaxation_time_1e18_per_ohm_m_s": {"300 K": [0.067, 0.67, 6.3, null], "600 K": [0.065, 0.65, 6.2, null], "900 K": [0.063, 0.62, 6.0, null]}, "conductivity_over_relaxation_time_by_axis_1e18_per_ohm_m_s": {"a": {"300 K": [0.066, 0.66, 6.2, null], "600 K": [0.064, 0.64, 6.1, null], "900 K": [0.062, 0.62, 5.9, null]}, "c": {"300 K": [0.069, 0.69, 6.5, null], "600 K": [0.067, 0.67, 6.4, null], "900 K": [0.065, 0.64, 6.2, null]}}, "fermi_level_above_the_conduction_band_bottom_eV": {"300 K": [-0.05, 0.02, 0.18, null], "600 K": [-0.15, -0.02, 0.17, null], "900 K": [-0.28, -0.09, 0.15, null]}, "conductivity_mass_in_electron_masses": {"300 K": [0.42, 0.42, 0.45, null], "600 K": [0.43, 0.43, 0.46, null], "900 K": [0.45, 0.45, 0.47, null]}, "seebeck_mass_in_electron_masses": {"300 K": [0.41, 0.41, 0.42, null], "600 K": [0.41, 0.41, 0.42, null], "900 K": [0.42, 0.42, 0.42, null]}, "highest_power_factor_over_relaxation_time_1e10_W_per_m_K2_s": {"300 K": 2.6, "600 K": 7.3, "900 K": 13}, "doping_at_that_power_factor_per_cm3": {"300 K": 2e+19, "600 K": 6e+19, "900 K": 1e+20}, "seebeck_coefficient_at_that_power_factor_microvolt_per_K": {"300 K": -131, "600 K": -135, "900 K": -141}, "gap_of_these_bands_eV": 6.24}, "ground_state": {"method": "r²SCAN", "program": "dft", "energy_above_hull_meV_per_atom": 9, "magnetic_order": "none"}, "notes_on_the_results": {"notes": ["The bands are r²SCAN's, corrected by a fit to HSE06's own levels at 35 k-points. Near the edges the fit misses a point that is left out of it by about 2 meV, on average.", "The bands have a gap of 6.24 eV, against a gap of 5.14 eV in r²SCAN with spin–orbit coupling.", "Within 0.3 eV of their bottom, the conduction bands have minima at Γ (one valley).", "A null Seebeck coefficient at one doping is where the Fermi level would lie over 0.5 eV beyond the gap, which wasn't calculated."]}, "run_times": {"this_property": ["r²SCAN+SOC single point with band energies, 4 runs (13 atoms, 4×4×4 k-mesh): from 7 s (bands at 5 k-points) to 24 s (bands at 64 k-points) on 16 vCPUs (AMD EPYC), summing to 56 s.", "Gaussian-process model of a hybrid's correction to the bands, 3 runs: 1 to 2 s each on 4 vCPUs (Intel Xeon), summing to 4 s.", "HSE06+SOC single point with band energies, 2 runs (13 atoms, 25 k-points, light settings): 88 s (bands at 12 k-points) and 2.1 min (bands at 18 k-points) on 16 vCPUs (AMD EPYC).", "BoltzTraP2, band interpolation and Boltzmann transport (13 atoms, 14 bands, 74 irreducible k-points): 7 s on 4 vCPUs (Intel Xeon).", "BoltzTraP2, band interpolation and search for valleys (13 atoms, 14 bands, 74 irreducible k-points): 3 s on 4 vCPUs (Intel Xeon).", "Together these used 73 vCPU-minutes."]}}